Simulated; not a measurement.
{"formula": "Ni3Pd5", "space_group": "P4/mmm", "property": "optical response and colour of a metal", "method": {"name": "r²SCAN", "program": "dft", "known_error": "In our tests on 21 metals, its reflectance near 633 nm missed the measured one by 4 percentage points in the median, but by 19 to 28 in copper, TiN and AuAl₂, and in an earlier test by 38 in VN."}, "notes": ["The spectrum is that of independent particles, without local fields or spin–orbit coupling. The free electrons' damping isn't calculated, but taken as 0.1 eV. The transitions between bands are smeared by 0.1 eV, and their lifetimes, which would smooth peaks and dips, are left out.", "A reflectance is a flat surface's at normal incidence, and the colour is that of its mirror reflection in daylight. They and ε are means over polarisations. The film is free-standing and has that mean ε, and the sunlight is AM1.5G. The sphere is far smaller than the wavelength, and a value for a range is a mean over photon energy.", "These are the figures of the magnetic order that is given, and can change much with that order. The plasma energy and colour can be far off if the moments are false.", "The lowest plasmon is taken as the first energy at which ε₁ rises through zero with an ε₂ under 2, or under 5 if that zero is sharp. The strongest peak of energy loss can lie far higher.", "The remaining notes are on the crystal's structure and ground state.", "r²SCAN can give a metal moments that are too large, or that the real one lacks, and can choose the wrong order."], "caution": "The crystal's structure or ground state is in some doubt; see the notes after the results.", "structure": {"cell": {"a": 2.732, "c": 14.408}, "sites": [["Ni", "1a", 0, 0, 0], ["Ni", "2h", 0.5, 0.5, 0.3786], ["Pd", "1b", 0, 0, 0.5], ["Pd", "2g", 0, 0, 0.2603], ["Pd", "2h", 0.5, 0.5, 0.1184]], "relaxed_in": "r²SCAN", "starting_structure": "a calculated one from the Alexandria database"}, "values": {"unscreened_plasma_energy_of_free_electrons_eV": 6.39, "least_unscreened_plasma_energy_over_polarisations_eV": 5.76, "polarisation_of_plasmon_and_onset": "across c", "lowest_plasmon_eV": 7.99, "interband_onset_eV": null, "reflectance_percent": {"450 nm": 64, "550 nm": 69, "633 nm": 72, "650 nm": 72}, "permittivity_at_633_nm": {"ε1": -16, "ε2": 18}, "interband_ε2": {"0.5 eV": 75, "0.75 eV": 41, "1 eV": 37, "1.25 eV": 30, "1.5 eV": 28, "2 eV": 17, "3 eV": 9.9, "5 eV": 4.9}, "plasmonic_quality_−ε1/ε2_at_633_nm": 0.85, "colour_CIELAB": {"L*": 86, "a*": 1, "b*": 4, "C*": 4}, "sunlight_absorbed_by_an_opaque_piece_percent": 26, "daylight_through_a_10_nm_film_percent": 24, "width_of_hyperbolic_range_eV": 0.0, "absorption_of_a_small_sphere_in_water_um2_per_um3": {"400 to 700 nm": 16, "700 to 1350 nm": 3.3}, "mean_interband_ε2_from_800_to_2500_nm": 38}, "ground_state": {"method": "r²SCAN", "program": "dft", "energy_above_hull_meV_per_atom": 18, "magnetic_order": "ferromagnetic"}, "notes_on_the_results": {"notes": ["The free electrons' plasma energy is 6.39 eV (6.7 across c and 5.8 along c). The plasmon is given for light polarised across c, where the crystal conducts best. With the transitions between bands, the lowest plasmon lies at 7.99 eV, where that polarisation's ε₁ rises through zero and ε₂, with the free electrons' part, is 1.9. By axis, the lowest plasmons are: 7.99 eV across c and 7.81 eV along c.", "For light polarised across c, the ε₂ of the transitions between bands is already over 1 at 0.3 eV, the lowest energy that is looked at, so no onset is given. A clear window, in which it stays under 1 just above the plasmon, is looked for only where the plasmon lies under 5 eV.", "At 633 nm, depending on the polarisation, it reflects 73% across c and 69% along c, a contrast of 4 points.", "The absorption of a small sphere of it in water has no strong, clear peak between 0.5 and 5 eV, but rises to 102 μm² per μm³ by 5 eV. The sphere's plasmon needs ε₁ near −3.5 and a small ε₂.", "From 7.82 eV to 7.98 eV, ε₁ is negative for one polarisation and positive for another. But to count as hyperbolic it has to be larger in size than ε₂ in both, and no such range is 0.05 eV wide. Within that stretch it comes nearest at 7.91 eV, where ε is −0.12 + 1.9i across c and 0.11 + 2.0i along c.", "The remaining notes are on the crystal's structure and ground state.", "Learned potentials relaxed some other structures of this formula and put them higher, and DFT didn't calculate them, so one may still be lower."]}, "run_times": {"this_property": ["r²SCAN single point with independent-particle optics (8 atoms, 800 k-points, 75 empty bands, spin-polarised): 64 min on 4 vCPUs (AMD EPYC)."]}}